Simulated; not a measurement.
{"formula": "TiP2O6F2", "space_group": "P-3m1", "property": "dielectric response", "method": {"name": "r²SCAN perturbation theory for the field, and r²SCAN+rVV10 finite displacements for the vibrations, at 0 K", "program": "dft", "known_error": "In our tests against measurements, in r²SCAN, electronic permittivities under 5, in transition metals' compounds, were typically 10% off (4 crystals)."}, "notes": ["The indices and the reflectance, at normal incidence, hold well below the gap and above the vibrations, and the polarisability is by Clausius and Mossotti's relation. A single permittivity is a mean over directions, and the single index and the reflectance follow from the mean electronic permittivity. The principal indices are listed lowest first, and the birefringence is their spread.", "Tensors have x along a and y in the plane of a and b, and a Born tensor is that of the atom at its site's listed position, with a row for each direction of the field.", "The listed frequencies are harmonic, at Γ and transverse, with each degenerate set given once, and a negative one is imaginary. Stability away from Γ wasn't calculated.", "The remaining notes are on the crystal's structure and ground state.", "The gap in r²SCAN+rVV10 is typically 20 to 30% too narrow, by our tests."], "structure": {"cell": {"a": 5.239, "c": 5.781}, "sites": [["Ti", "1a", 0, 0, 0], ["P", "2d", "1/3", "2/3", 0.2616], ["O", "6i", 0.173, 0.827, 0.1934], ["F", "2d", "1/3", "2/3", 0.5293]], "relaxed_in": "r²SCAN+rVV10", "starting_structure": "a calculated one, made by putting other elements into a structure from the Materials Project or the Crystallography Open Database and relaxing it with the learned potential PET-OMat"}, "values": {"static_permittivity": null, "electronic_permittivity": 3.19, "ionic_permittivity": null, "refractive_index": 1.79, "principal_refractive_indices": [1.617, 1.865, 1.865], "birefringence": 0.249, "reflectance_below_the_gap": 0.08, "electronic_polarisability_Å3_per_formula_unit": 13.8, "static_permittivity_tensor": null, "electronic_permittivity_tensor": [[3.48, 0, 0], [0, 3.48, 0], [0, 0, 2.61]], "born_charges_e": [{"site": "Ti", "mean": 5.93, "tensor": [[6.77, 0, 0], [0, 6.77, 0], [0, 0, 4.26]]}, {"site": "P", "mean": 4.7, "tensor": [[5.23, 0, 0], [0, 5.23, 0], [0, 0, 3.63]]}, {"site": "O", "mean": -2.2, "tensor": [[-3.33, 1.23, -1.16], [1.23, -1.91, 0.67], [-0.79, 0.46, -1.35]]}, {"site": "F", "mean": -1.07, "tensor": [[-0.76, 0, 0], [0, -0.76, 0], [0, 0, -1.7]]}], "infrared_active_frequencies_cm-1": [183, 284, 361, 412, 465, 603, 897, 1073, 1093], "permittivity_that_each_adds": null, "other_optical_frequencies_cm-1": [-45, -45, 189, 201, 269, 415, 516, 570, 903, 1070, 1171], "highest_polar_longitudinal_frequency_cm-1": 1297}, "ground_state": {"method": "r²SCAN+rVV10", "program": "dft", "energy_above_hull_meV_per_atom": 0, "magnetic_order": "none"}, "notes_on_the_results": {"notes": ["The static permittivity is too unsure to count as a result. A vibration at Γ is imaginary, at 45i cm⁻¹, so in r²SCAN+rVV10 the crystal would distort, unless zero-point motion or heat holds it. The ions' response holds only at a minimum. Moving the atoms along the vibration at 45i cm⁻¹ would lower the space group to P-3. As calculated, the static permittivity would be 13.7 in the plane of a and b and 4.83 along c, with a mean of 10.8.", "The lowest optical vibration's kinetic energy is 100% O, and the highest one's 89% O and 10% P.", "The structure's symmetry forbids piezoelectricity."]}, "run_times": {"this_property": ["r²SCAN+rVV10 finite-difference Γ-point phonons with their ground state (11 atoms, 5×5×5 k-mesh): 1.8 min on 16 vCPUs (AMD EPYC).", "r²SCAN DFPT permittivity and Born charges with their ground state (11 atoms, 5×5×5 k-mesh, 6×6×6 k-mesh for the field's response in a reduced basis): 35 s on 16 vCPUs (AMD EPYC).", "Together these used 38 vCPU-minutes."]}}